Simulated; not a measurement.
{"what": "Modifying a surface, as before an etch: added HCl, on a rearranged form of bare monoclinic ZrO₂(001)", "coverage": "6 HCl molecules in the cell, which is 5.6 per nm², or 3/2 for each (1×1) cell of the unreconstructed face", "series": "The coverage changes, through 1, 3, 6, 9 and 12 in the cell.", "method": "Plane-wave PAW DFT in our DFT code, with a smooth cutoff centred on 570 eV, a Γ-centred 2×2 mesh, a dipole correction, and Gaussian smearing of 0.02 eV, extrapolated to zero. Slabs and gases were relaxed in r²SCAN+rVV10. RPBE, rev-vdW-DF2 and HSE06 are single points on the r²SCAN+rVV10 structures and lattice, and of those only rev-vdW-DF2 has dispersion. The cell keeps the untreated lattice, so a modified layer can be strained. Energies have no zero-point, thermal or spin–orbit terms, and none is a barrier. Each slab's energy had a search for lower electronic states, spin-polarised ones included (a lighter one in HSE06). Each gas is the lowest of a few shapes, in each functional's own lowest spin, which needn't be the measured ground state.", "starting_surface": "Zr₃₂O₆₄, over 107.3 Å². The slab was cut from the bulk crystal, with 4 trilayers, of which the lowest is held. Its back is bare and relaxed. All that, and any count in its name, describes the surface as it was first made. A further search with nothing added, on learned potentials and then in DFT, found a rearranged form, which is the start here. Its energy against the first, in eV a cell, is -0.31 in r²SCAN+rVV10, -0.10 in RPBE and -0.19 in rev-vdW-DF2. Back bonds broken: 2 Zr–O. New ones: 2 Zr–O. A real surface needn't have this form.", "search": "Basin hopping with short anneals, on the learned potentials PET-MAD-XS and PET-MAD-S (1.6), which have no spin, tried 12,426 structures, with the added atoms on the surface, in its bonds and beneath it. From the lowest, 200 more were tried on another learned potential. The lowest from a search that began on the surface as it was first made was a start and a candidate too. The lowest structures on like materials, at a lower coverage (repeated at other sites), at a neighbouring coverage (after a further search) and with other added elements were also tried here, first on a learned potential. The surface's own atoms could move, but none was added or lost. A structure didn't count if a molecule had come off (but for a hydride that hydrogen bonds hold), if two like added atoms had bonded, if one lay among the held atoms, or if it stood over 6 Å above the starting top. DFT calculated 22 of them and relaxed 19, with PET-MAD-S choosing the optimiser's steps. The lowest in this cell needn't be the real surface's form, nor one that it can reach.", "known_errors": "This surface's values haven't been checked against measurements. On elemental metals, r²SCAN+rVV10 overbound 14 measured adatoms by a mean 12% of their bonds (0.41 eV), and RPBE erred by 5%. Against nine measured enthalpies of reactions among main-group gases, the bare electronic energies were off by a mean 2% (0.16 eV) in r²SCAN+rVV10, 8% in RPBE, 5% in rev-vdW-DF2 and 2% in HSE06. Against four of tungsten's fluorides, which also lack spin–orbit coupling, r²SCAN+rVV10 overbound by a mean 7% (0.9 eV). Removal energies haven't been checked against measurements, and aren't etch rates. They can jump by several eV between coverages, with how well the hole heals. Of about 1,600 whose remaining atoms another calculation also reached, a fifth were over 10% lower with the rest in its lowest known form. RPBE's removal energies can be far below the others'. In one test each on Si, TiN and HfO₂, relaxing the slabs in RPBE at its own volume raised them by 1, 5 and 19% (up to 0.65 eV), which closed under a fifth of that difference. A second search, twice as hard and from another seed, ended over 0.05 eV a cell above or below the first in 3 of 78 plain overlayers, and in 33 of 76 rebuilt layers. Those 33 differed by a median 3% of the mean reaction energy (0.04 eV), and four by over 10%. On the same structures and one k-point, VASP differed from our DFT code by a mean 0.7% in both 173 reaction energies (0.01 eV) and 100 removal energies (0.03 eV). Lower structures can still have been missed. A rebuilt layer's shift of levels depends on the structure that its search ended in, which all the methods share. In 76 such layers a second search moved it by a mean 22% (0.24 eV) in r²SCAN+rVV10, and by up to 2 eV, with a change of sign. It moved 78 plain overlayers' shifts by a mean 4%, and seven of those by 0.05 to 0.5 eV.", "lowest_structure_in_r²SCAN+rVV10": "Back bonds broken in the cell: 2. Added atoms that lie beneath a neighbour, other than H on N, O or a halogen: 0. Still whole: 0 of the 6 HCl. New bonds among the surface's own atoms: 2 Zr–O. These changes count from the rearranged start. Of the back bonds of the surface as it was first made it breaks fewer (none), so some may only undo that rearrangement.", "reaction_energies_eV (negative is downhill)": [{"reaction": "HCl(g) → HCl(surface, split or whole)", "mean_from_the_starting_surface": {"r²SCAN+rVV10": -1.76, "RPBE": -0.75, "rev-vdW-DF2": -1.49, "HSE06": -1.37}, "methods_on_its_sign": "they agree", "mean_from_3_to_6_in_the_cell": {"r²SCAN+rVV10": -1.33, "RPBE": -0.31, "rev-vdW-DF2": -1.07, "HSE06": -0.99}}], "taking_off_an_atom": {"about": "The energy to take one atom of the surface into the gas, alone or with ligands from within 5 Å. PET-MAD-S ranked up to 12 unlike atoms that have enough within that reach, mostly with only their own and the nearest others, and DFT relaxed what the easiest of those left behind. That had no further search, so each value is an upper bound on its reaction's energy in this cell. A lone atom was taken from a modified site. Bonds and moves are net changes, since a like atom can drop into the hole. Only these products were tried.", "from_this_surface": [{"leaves_as": "ZrCl₄(g)", "its_unpaired_electrons_in_r²SCAN+rVV10": 0, "energy_eV": {"r²SCAN+rVV10": 4.59, "RPBE": 0.63, "rev-vdW-DF2": 3.77, "HSE06": 2.85}, "methods_on_the_sign": "they agree", "bonds_cut": {"Zr–O": 5, "Zr–Cl": 7}, "net_bonds_gained_by_the_rest": {"Zr–O": 1, "Zr–Cl": -1}, "its_ligands": "It had 1 of its 4 ligands, and took 3 from other atoms.", "atoms_tried": 4, "largest_move_of_the_rest_Å": 1.82}, {"leaves_as": "H₂O(g)", "its_unpaired_electrons_in_r²SCAN+rVV10": 0, "energy_eV": {"r²SCAN+rVV10": 1.66, "RPBE": 0.75, "rev-vdW-DF2": 1.4, "HSE06": 1.39}, "methods_on_the_sign": "they agree", "bonds_cut": {"Zr–O": 2, "O–H": 1}, "net_bonds_gained_by_the_rest": {"Zr–O": 1}, "its_ligands": "It had 1 of its 2 ligands, and took 1 from other atoms.", "atoms_tried": 9, "largest_move_of_the_rest_Å": 1.98}]}, "the_modified_layer": {"about": "All in r²SCAN+rVV10, as means over each group. For the surface's own atoms, two numbers are the values before and after the modification. Bonds are judged by distance. A back bond joins two of the starting surface's atoms, other than H and terminal groups, and counts as broken once it's 25% longer or another atom has gone into it. ICOHP (more negative for a stronger covalent bond, and not a bond energy) and the bond order ICOBI come from our DFT code's own, still provisional projection, and compare only between bonds of the same elements. Bader's charges are left out where their basins are in doubt. Löwdin's depend on the projection, and show only trends.", "added_atoms": [{"atoms": "6 Cl, bonded to 2 Zr", "height_over_those_Å": 2.08, "Bader_charge_e": -0.7, "Löwdin_charge_e": -0.41, "Cl–Zr": {"length_Å": 2.76, "range_Å": [2.54, 3.01], "ICOHP_eV": -2.34, "ICOBI": 0.39}}, {"atoms": "6 H, bonded to 1 O", "height_over_those_Å": 0.94, "Bader_charge_e": 0.63, "Löwdin_charge_e": 0.41, "H–O": {"length_Å": 0.969, "ICOHP_eV": -9.06, "ICOBI": 0.74}}], "lowest_and_highest_added_atom_over_the_starting_top_Å": [0.32, 1.02], "mean_distance_to_the_nearest_like_added_atom_Å": {"Cl": 3.47, "H": 3.36}, "the_surface's_atoms": [{"atoms": "6 O, bonded to 1 H of the added atoms", "rise_Å": -0.15, "Bader_charge_e": [-1.24, -1.29], "change_of_Löwdin_charge_e": 0.0, "back_bonds_an_atom": {"before": 2.0, "kept": 1.8, "broken": 0.2, "new": {"Zr": 0.2}}, "kept_back_bonds": {"to": "Zr", "length_Å": [1.968, 2.093], "ICOHP_eV": [-6.64, -4.56], "ICOBI": [0.955, 0.573]}}, {"atoms": "4 Zr, bonded to 1 Cl of the added atoms", "rise_Å": -0.02, "Bader_charge_e": [2.61, 2.64], "change_of_Löwdin_charge_e": -0.03, "back_bonds_an_atom": {"before": 5.5, "kept": 5.2, "broken": 0.2, "new": {"O": 0.2}}, "kept_back_bonds": {"to": "O", "length_Å": [2.107, 2.127], "ICOHP_eV": [-4.79, -4.5], "ICOBI": [0.651, 0.584]}}, {"atoms": "4 Zr, bonded to 2 Cl of the added atoms", "rise_Å": 0.04, "Bader_charge_e": [2.61, 2.67], "change_of_Löwdin_charge_e": -0.02, "back_bonds_an_atom": {"before": 5.5, "kept": 5.2, "broken": 0.2, "new": {"O": 0.2}}, "kept_back_bonds": {"to": "O", "length_Å": [2.107, 2.141], "ICOHP_eV": [-4.79, -4.19], "ICOBI": [0.651, 0.544]}}], "broken_back_bonds_in_the_cell": 2}, "levels_eV": {"about": "The edges are the highest filled and lowest empty levels on the mesh, from the vacuum over the top face. The whole slab's are often states of its untreated back, so the upper half's take only levels with a third or more of their weight above about the starting slab's middle, and can jump by 1 eV or more as a level crosses that share. They are a thin slab's, which may be surface states, and aren't the bulk's ionisation energy or electron affinity.", "edges": {"r²SCAN+rVV10": {"before": {"whole_slab": [-7.68, -3.7], "upper_half": [-8.02, -3.51]}, "after": {"whole_slab": [-7.5, -3.93], "upper_half": [-7.5, -3.65]}}, "HSE06": {"before": {"whole_slab": [-8.43, -3.37], "upper_half": [-8.76, -3.16]}, "after": {"whole_slab": [-8.13, -3.58], "upper_half": [-8.13, -3.27]}}}, "rise_of_the_vacuum_level_over_the_held_atoms'_potential": {"r²SCAN+rVV10": 0.24, "RPBE": 0.28, "rev-vdW-DF2": 0.17, "HSE06": 0.21}}, "other_structures": {"others_that_r²SCAN+rVV10_relaxed_to_within_0.01_to_0.2_eV_a_cell": 7, "some_with_other_sites_or_bonds (which needn't be the next lowest)": [{"r²SCAN+rVV10_energy_above_this_one_eV_a_cell": 0.08, "added_atoms": "6 H bonded to 1 O; 3 Cl bonded to 1 Zr; 3 Cl bonded to 2 Zr. Broken bonds of the surface's own: 2. New ones: 3."}, {"r²SCAN+rVV10_energy_above_this_one_eV_a_cell": 0.59, "added_atoms": "6 H bonded to 1 O; 3 Cl bonded to 1 Zr; 3 Cl bonded to 2 Zr. Broken bonds of the surface's own: 0."}]}, "structure": {"about": "Relaxed in r²SCAN+rVV10, in Cartesian Å, and without its 56 deepest atoms.", "cell": [[10.255, 0.0, 0.0], [0.0, 10.464, 0.0], [0.0, 0.0, 29.0]], "added": ["Cl 3.02 9.39 13.09", "Cl 3.01 4.16 13.09", "Cl 0.29 1.60 13.04", "Cl 0.29 6.84 13.04", "Cl 8.26 4.05 13.01", "Cl 8.26 9.28 13.01", "H 7.67 1.50 12.97", "H 7.67 6.73 12.97", "H 2.82 1.49 12.92", "H 2.82 6.72 12.92", "H 0.88 4.54 12.39", "H 0.88 9.78 12.39"], "others": ["O 7.58 1.41 12.01", "O 7.58 6.64 12.01", "O 3.04 1.55 11.99", "O 3.04 6.79 11.99", "O 5.66 4.26 11.62", "O 5.66 9.50 11.62", "O 0.60 4.33 11.48", "O 0.60 9.56 11.48", "Zr 9.11 0.29 11.13", "Zr 9.11 5.52 11.13", "Zr 4.12 0.06 11.04", "Zr 4.12 5.29 11.04", "Zr 1.67 2.68 10.85", "Zr 1.67 7.91 10.85", "Zr 6.78 2.93 10.80", "Zr 6.78 8.16 10.80", "O 5.28 1.59 10.32", "O 5.28 6.82 10.32", "O 0.16 1.52 10.20", "O 0.16 6.75 10.20", "O 3.23 3.84 9.88", "O 3.23 9.07 9.88", "O 8.38 4.00 9.87", "O 8.38 9.23 9.87", "O 8.01 1.32 9.45", "O 8.01 6.55 9.45", "O 2.86 1.22 9.44", "O 2.86 6.45 9.44", "O 0.87 8.83 8.98", "O 0.87 3.59 8.98", "O 5.96 3.68 8.95", "O 5.96 8.91 8.95", "Zr 4.37 2.38 8.51", "Zr 4.37 7.61 8.51", "Zr 9.53 2.40 8.46", "Zr 9.53 7.63 8.46", "Zr 2.08 4.97 8.15", "Zr 2.08 10.20 8.15", "Zr 7.24 5.04 8.14", "Zr 7.24 10.27 8.14"]}, "run_times": ["r²SCAN+rVV10 relaxation of the starting surface in our DFT code, with other functionals' single points, 2 runs (96 atoms): 742 to 1,550 s each on 16 vCPUs (Intel Xeon).", "r²SCAN+rVV10 relaxations of a gas in our DFT code, with other functionals' single points, 3 runs (2 to 5 atoms): 182 to 800 s each on 8 vCPUs (AMD EPYC).", "relaxations with the treatment undone, on the learned potential PET-MAD-S (1.6): 27 s on 16 vCPUs (AMD EPYC 9755).", "HSE06 single points in our DFT code, from r²SCAN+rVV10's states (96 atoms): 938 s on 32 vCPUs (Intel Xeon).", "basin hopping on the learned potentials PET-MAD-XS and PET-MAD-S (1.6), 5 runs (108 atoms): 2,190 to 2,712 s each on 16 vCPUs (AMD EPYC, Intel Xeon).", "random changes to structures, with no calculation: 7 s on 4 vCPUs (AMD EPYC).", "relaxations with a learned potential, and not DFT, 6 runs (108 atoms): 2 to 31 s each on one shared H100.", "r²SCAN+rVV10 relaxations of a coverage's candidates in our DFT code, with other functionals' single points (108 atoms): 2,454 s on 16 vCPUs (AMD EPYC).", "r²SCAN+rVV10 relaxations of the surfaces that products leave behind, in our DFT code, with other functionals' single points (105 atoms): 2,580 s on 16 vCPUs (Intel Xeon).", "HSE06 single points in our DFT code, from r²SCAN+rVV10's states (108 atoms): 91 s on one H100."]}